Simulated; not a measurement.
{"formula": "CaAg2GeS4", "space_group": "I-42m", "property": "relaxed structure and formation energy", "method": {"name": "r²SCAN", "program": "dft", "known_error": "On compounds other than oxides and halides in our tests, it missed measured formation enthalpies by 0.06 eV per atom and volumes by 1.6% on average. Its competing phases and elements may have used any of our builds. Put on one zero, their energies agreed within 0.13 meV per atom in nine of ten, but about one magnetic run in fifty ended in another state."}, "notes": ["A learned potential took the relaxation's first steps, and DFT finished it. No distortion of lower symmetry was looked for, except any that an order of spins or orbitals brings, so the crystal may be unstable against one.", "The hull is built from a list of measured and predicted phases of these elements, in the same method. Most of those were relaxed by a learned potential and then loosely by DFT, which in a few left the potential's cell as it was.", "In our tests the cohesive energies of 22 transition metals missed by 0.4 eV per atom on average, and a compound carries its elements' errors in proportion.", "The formation energy is relative to fcc Ag, fcc Ca, diamond Ge and orthorhombic S₈.", "Our list of phases has no other structure of this formula, so none was compared.", "r²SCAN puts Cu's and Ag's filled d levels too high, so such a compound's gap is typically 0.6 to 1.1 eV too narrow, and can close."], "caution": "Some of these results are doubtful; see the notes after them.", "values": {"formation_energy_eV_per_atom": -0.812, "energy_above_hull_meV_per_atom": 37, "cohesive_energy_eV_per_atom": 3.75, "band_gap_eV": 0.45, "gap_is_direct": false, "least_direct_gap_eV": 0.96, "density_g_per_cm3": 4.38, "volume_Å3_per_atom": 21.65, "magnetic_order": "none", "dimensions_of_bonding": 3, "is_polar": false, "nearest_neighbours_Å": {"Ge–S": 2.22, "Ag–S": 2.6, "Ca–S": 2.9}, "neighbours": {"Ag": "4 S at 2.60 Å [AgS₄, with angles of 92 and 158°]", "Ca": "8 S (4 at 2.90 and 4 at 3.38 Å) [CaS₈ triangular dodecahedron]", "Ge": "4 S at 2.22 Å [GeS₄ tetrahedron]", "S": "1 Ge at 2.22 Å, 2 Ag at 2.60 Å and 2 Ca at 2.90 and 3.38 Å"}, "shortest_distances_of_other_pairs_Å": {"Ag–Ag": 3.56, "Ca–Ge": 3.56, "Ag–Ca": 3.92, "Ag–Ge": 3.92}, "lowest_mixture_of_other_formulas": [{"formula": "Ca2GeS4", "space_group": "Pnma", "share_of_atoms": 0.438, "formation_energy_eV_per_atom": -1.609, "structure_is_from": "the Materials Project"}, {"formula": "Ag10Ge3S11", "space_group": "P-1", "share_of_atoms": 0.429, "formation_energy_eV_per_atom": -0.268, "structure_is_by_analogy": true}, {"formula": "Ag8GeS6", "space_group": "Pna2_1", "share_of_atoms": 0.134, "formation_energy_eV_per_atom": -0.225, "structure_is_from": "the Materials Project"}], "energy_above_that_mixture_meV_per_atom": 37}, "structure": {"cell": {"a": 6.976, "c": 7.118}, "sites": [["Ag", "4d", 0, 0.5, 0.25], ["Ca", "2a", 0, 0, 0], ["Ge", "2b", 0, 0, 0.5], ["S", "8i", 0.1832, 0.1832, 0.3193]], "relaxed_in": "r²SCAN", "before_relaxation": {"source": "a calculated one from the Open Quantum Materials Database", "space_group": "I-42m", "cell": {"a": 7.022, "c": 7.167}, "sites": [["Ag", "4d", 0, 0.5, 0.25], ["Ca", "2a", 0, 0, 0], ["Ge", "2b", 0, 0, 0.5], ["S", "8i", 0.1834, 0.1834, 0.318]]}}, "notes_on_the_results": {"notes": ["With a gap as narrow as this crystal's, r²SCAN can put the wrong valley lowest, as it does in Ge.", "Through its 4 S, Ag shares edges with 4 Ca, and corners with 4 Ag (Ag–S–Ag 143°) and 4 Ge. Through its 8 S, Ca shares edges with 8 Ag and 2 Ge, and corners with 8 Ca and 4 Ge. Through its 4 S, Ge shares edges with 2 Ca, and corners with 8 Ag and 4 Ca.", "No moments survive from a start with parallel spins.", "The band gap is indirect, from the zone-boundary point k = (0, 0, 1) to Γ. The least direct gap lies at the zone-boundary point k = (0, 0, 1). Here k is in the reciprocal axes of the conventional cell."]}, "run_times": {"relaxation_and_ground_state": ["The learned potential PET-MAD, first guess at the structure, which DFT may not use (8 atoms): 9 s on 4 vCPUs (AMD EPYC).", "r²SCAN single point, 2 runs (8 atoms): 11 s (6×6×6 k-mesh) and 12 s (4×4×4 k-mesh, spin-polarised) on 4 vCPUs (AMD EPYC).", "r²SCAN relaxation (8 atoms, 5×5×5 k-mesh, 4 steps): 12 s on 4 vCPUs (AMD EPYC).", "r²SCAN single point with band energies, 3 runs (8 atoms, 5×5×5 k-mesh): from 10 s (bands at 13 k-points) to 22 s (bands at 94 k-points) on 4 vCPUs (AMD EPYC), summing to 42 s.", "Together these used 5.7 vCPU-minutes."]}}